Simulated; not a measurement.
{"step": "CHCHCC* → C2H2* + C2*", "face": "CoSi₂(111)", "about": "Part of a network of reactions for the thermal atomic layer deposition of CoSi2 on itself. The slab was cut from the crystal at rev-vdW-DF2's lattice (a = 5.349 Å), and is 10.7 Å thick, with its lowest 50% of atoms held and Si outermost. In rev-vdW-DF2 it had the lowest surface energy of 18 endings of 9 low-index faces that aren't polar, each in its smallest cell, at chemical potentials midway between those of the film's equilibria with its two neighbouring solids. In rev-vdW-DF2's tests of this slab with Cl, CO and an adatom, a finer k-mesh than the energies' moved an energy of adsorption by up to 0.02 eV (1.6%), a wider cell (where the site was the same) by 0.01 eV (1.2%), and more held layers by 0.09 eV (7.5%), where the percentages are of those energies' mean size.", "method": "Plane-wave PAW DFT in our DFT code. rev-vdW-DF2 made the structures and vibrations, from starts that learned potentials proposed, and r²SCAN+rVV10, optB88-vdW and RPBE are single points on those structures. optB88-vdW is close kin to rev-vdW-DF2, so their agreement shows little, and RPBE has no dispersion, so it binds large fragments too weakly. A star marks what is adsorbed. Each fragment is alone in its cell on a clean face, where a film that grows is crowded and rough. Energies are electronic, with no zero-point energy unless they say so. The slab is Co36Si72, with its lowest 54 atoms held, in a cell of 1.12 nm² by 27.5 Å, with a dipole correction. Its k-mesh is 2×2 shifted for structures and 3×3 shifted for energies, which are extrapolated from a Gaussian smearing of 0.2 eV. Each energy had a search for lower electronic states. rev-vdW-DF2's also tested for a magnet, and the other methods have spin only where it found one. Wavenumbers are with the slab held still, so by the reduced mass the stretch of a bond to one of its atoms is too low, by up to about half where that atom is much the lighter. Reactants and products are each at their lowest found, and apart, from runs that aren't among those timed here. Atoms count as bonded within 1.22 times the sum of their covalent radii plus 0.1 Å, and hollows of different stacking aren't told apart.", "search": "The learned potential PET-MAD began 18 scans and 40 guesses with the bonds half made, and refined the lowest, which it also tried at 24 other places. Another learned potential climbed from 32 copies of the lowest tops. DFT tried 1 of the lowest paths, and a lower one may exist. Moves between sites and conformers are taken to be faster than the step. One calculator jumped between all these structures, which is the likely cause of any warning on its trajectory's energy.", "known_errors": ["Against 15 barriers of small molecules on Ru, Rh, Ir and NiAl, derived from measurements (three are those of functionals that match molecular beams, one of them RPBE), the mean absolute error was 0.41 eV (46% of the mean size) in rev-vdW-DF2, 0.50 (55%) in r²SCAN+rVV10, 0.35 (39%) in optB88-vdW and 0.16 (18%) in RPBE. On average rev-vdW-DF2 put the 7 from the gas 0.56 eV (77%) too low, the 5 splittings on the surface 0.29 eV (31%) too low and the 3 recombinations 0.28 eV (22%) too high. In rev-vdW-DF2, 29 differences between them of over 0.2 eV (0.87 on average) were 58% off, and 86% had the right sign. So rev-vdW-DF2 missed our pass mark (0.2 eV and 25%, with differences under 50% off and 85% right in sign). RPBE met it. Trends between faces are barely tested. No measured case had a halogen, a precursor or a large ligand, or was on Mo or a silicide.", "A random 162 steps were searched again on PET-MAD alone, about three times as hard and from another seed. In rev-vdW-DF2 its top was over 0.1 eV lower (about 14% of a typical barrier) in 24, and that much higher in 11. Only 10 of the lower ones were converged saddles that lead to the products, and those were at most 0.5 eV lower.", "As a test of the program alone, VASP made r²SCAN+rVV10 single points on the same structures for 1099 steps of smaller fragments without spin. Its barriers differed from our DFT code's by a mean 0.004 eV (0.6% of their mean size), and by at most 0.03."], "outcome": "The top is a saddle that was converged on DFT's forces, with a negative curvature along its mode. DFT relaxations from its two sides gave the structures before and after it. Those could stop at 0.05 eV/Å, so either may be a shelf and no true minimum.", "top_above_the_reactants_eV": {"rev-vdW-DF2": 1.03, "r²SCAN+rVV10": 0.96, "optB88-vdW": 1.07, "RPBE": 1.09, "range": "0.13 eV, 13% of their mean size (0.11 eV without RPBE)"}, "reaction_energy_eV": {"rev-vdW-DF2": 0.13, "r²SCAN+rVV10": 0.02, "optB88-vdW": 0.11, "RPBE": 0.17, "range": "0.15 eV, 140% of their mean size (0.11 eV without RPBE)", "signs": "too near zero to tell"}, "rates": {"about": "By transition-state theory, at kT/h over the highest in free energy of the top and the two sides, with no tunnelling, diffusion or count of equivalent paths. Where two fragments meet, a constant is per site, and is to be multiplied by both coverages. The adsorbate's atoms vibrate harmonically on a rigid slab, with imaginary modes and those under 50 cm⁻¹ raised to that, which understates the entropy of what is loosely bound.", "°C": [200, 300, 400], "forward": {"rev-vdW-DF2_zero_point_change_to_the_top_eV": -0.07, "rev-vdW-DF2_prefactor_over_the_top_at_300_°C_per_s": "6.0e+12", "log10_rate_constant_per_s": {"rev-vdW-DF2": [2.5, 4.3, 5.6], "r²SCAN+rVV10": [3.2, 5.0, 6.2], "optB88-vdW": [2.0, 3.9, 5.3], "RPBE": [1.9, 3.8, 5.2], "range": [1.3, 1.2, 1.0], "range_without_RPBE": [1.2, 1.1, 0.9]}}, "backward": {"rev-vdW-DF2_zero_point_change_to_the_top_eV": -0.03, "rev-vdW-DF2_prefactor_over_the_top_at_300_°C_per_s": "6.5e+12", "log10_rate_constant_per_s": {"rev-vdW-DF2": [3.5, 5.2, 6.3], "r²SCAN+rVV10": [3.1, 4.8, 6.0], "optB88-vdW": [2.9, 4.7, 5.9], "RPBE": [3.3, 5.0, 6.2], "range": [0.6, 0.5, 0.4], "range_without_RPBE": [0.6, 0.5, 0.4]}}}, "in_rev-vdW-DF2": {"apart": {"CHCHCC*": "C to 1 Co and 1 Si (×2); C to 1 Si", "C2H2*": "C to 1 Co and 1 Si (×2)", "C2*": "C to 1 Co and 1 Si (×2)"}, "along_the_path": {"before": {"eV_against_the_top_on_the_structures_mesh": -0.57, "parting_C2–C3_Å": 1.49, "bonded": "C to 1 Co and 1 Si (×4)"}, "top": {"eV_against_the_top_on_the_structures_mesh": 0.0, "parting_C2–C3_Å": 2.06, "bonded": "C to 1 Co and 1 Si (×4)"}, "after": {"eV_against_the_top_on_the_structures_mesh": -0.38, "parting_C2–C3_Å": 2.83, "bonded": "C to 1 Co and 1 Si (×4)"}}, "at_the_top": {"bonds_to_the_slab_Å": {"C1–Si(s)": [1.82], "C1–Co(s)": [2.08], "C2–Si(s)": [1.88], "C2–Co(s)": [2.14], "C3–Co(s)": [2.02], "C3–Si(s)": [2.03], "C5–Si(s)": [1.86], "C5–Co(s)": [2.07]}, "own_bonds_Å": {"C1–C2": 1.29, "C3–H4": 1.1, "C3–C5": 1.4, "C5–H6": 1.1}, "bader_charge_e": -2.69, "bader_charges_e": {"C1": -0.85, "C2": -0.7, "C3": -0.51, "H4": 0.08, "C5": -0.77, "H6": 0.06}, "work_function_eV": {"clean": 5.15, "with_it": 4.86}, "d_band_centre_of_the_bonded_atoms_when_clean_eV": -1.26, "largest_move_of_a_slab_atom_Å": 0.24, "wavenumbers_cm-1": "242i 215 302 332 346 422 436 491 563 594 768 902 1049 1179 1240 1635 2967 3002", "structure_Å": "C1 0.00 0.00 1.26; C2 1.29 -0.02 1.34; C3 2.38 -1.78 1.40; H4 3.09 -1.55 2.20; C5 1.77 -3.04 1.34; H6 2.16 -3.80 2.03; Co(s) 0.68 0.69 -0.58; Si(s) -1.40 -0.40 0.16; Si(s) 2.70 -0.24 0.11; Co(s) 2.61 -2.50 -0.47; Si(s) 0.52 -3.64 0.10"}}, "run_times": ["a search for a fragment's poses with the learned potential PET-MAD (114 atoms): 736 s on 16 vCPUs (AMD EPYC).", "a search for a step's saddles with the learned potential PET-MAD (114 atoms): 1,378 s on 16 vCPUs (Intel Xeon).", "rev-vdW-DF2 search for a saddle and its ends in our DFT code, with the learned potential PET-MAD choosing the steps (114 atoms): 388 s on 16 vCPUs (AMD EPYC).", "rev-vdW-DF2 relaxation of a slab in our DFT code (108 atoms): 32 s on 16 vCPUs (AMD EPYC).", "rev-vdW-DF2 single point on a slab in our DFT code, with a search for lower electronic states, 3 runs (108 to 114 atoms): 19 to 411 s each on 16 vCPUs (AMD EPYC, Intel Xeon).", "r²SCAN+rVV10 single point on a slab in our DFT code, with a search for lower electronic states, 2 runs (108 to 114 atoms): 115 to 208 s each on 16 vCPUs (AMD EPYC).", "optB88-vdW single point on a slab in our DFT code, with a search for lower electronic states, 2 runs (108 to 114 atoms): 45 to 81 s each on 16 vCPUs (AMD EPYC).", "RPBE single point on a slab in our DFT code, with a search for lower electronic states, 2 runs (108 to 114 atoms): 34 to 50 s each on 16 vCPUs (AMD EPYC, Intel Xeon).", "searches for saddles and their ends with a learned potential, and not DFT (114 atoms): 31 s on one shared H100.", "rev-vdW-DF2 force constants of an adsorbate by finite differences in our DFT code (114 atoms): 461 s on 16 vCPUs (AMD EPYC)."]}